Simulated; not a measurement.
{"formula": "Ta5Cu", "space_group": "C2/m", "property": "Bader charges", "method": {"name": "r²SCAN, with Bader's analysis of the density", "program": "our DFT code", "known_error": "In our tests on over 100 crystals, our DFT code's and VASP's mean charges of an element differed by 0.01 e in the median, and by about 0.3 e at most, in perchlorates, where our DFT code's match a calculation with all the electrons."}, "notes": ["Sites are numbered by element in the order of the structure's list, and are given only where an element's atoms differ by 0.05 e or more.", "A Bader charge is not an oxidation state: in a salt it's usually smaller, and in an alloy it also counts how the atoms share the space.", "Our own script averages the atoms' charges, and gives any maximum of the density on a bond between two like atoms of a non-metal or metalloid to those atoms.", "Electrons between the atoms, as in an electride, count as an atom's unless the density has a maximum there.", "The values leave out spin–orbit coupling."], "values": {"mean_charges_e": {"Ta": 0.17, "Cu": -0.85}, "charges_of_unlike_sites_e": {"Ta1": -0.02, "Ta2": 0.21, "Ta3": 0.23}, "mean_basin_volumes_Å3": {"Ta": 17.4, "Cu": 15.5}}, "structure": {"cell": {"a": 10.248, "b": 3.403, "c": 6.19, "beta": 108.04}, "sites": [["Ta", "2a", 0, 0, 0], ["Ta", "4i", 0.3361, 0, 0.1721], ["Ta", "4i", 0.3386, 0, 0.6666], ["Cu", "2c", 0, 0, 0.5]], "relaxed_in": "r²SCAN", "starting_structure": "a calculated one from the Alexandria database"}, "ground_state": {"method": "r²SCAN", "program": "our DFT code", "energy_above_hull_meV_per_atom": 79, "magnetic_order": "none"}, "run_times": {"this_property": ["Our DFT code, r²SCAN single point with Bader charges (6 atoms, 972 k-points): 77 s on 4 vCPUs (AMD EPYC)."]}}